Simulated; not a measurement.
{"series": "Sc through sheets with a six-atom hole (one ring)", "what_changes": "the sheet", "about": "These values are gathered from the members' own records, and the series may have further members that aren't given here. A pair of members is compared in the methods that have both. The methods disagree on it if two put it in opposite orders, each by more than any stated margin, and it's otherwise too close to tell if one is within that margin. Signs are counted likewise. A percentage is null where the mean size is within the margin. Agreement between methods doesn't show that they're right.", "quantities": [{"quantity": "the barrier for one neutral atom to pass through, from where it lands on the upper face (0 where it falls into the opening; a low one can hide a deep trap, as it leaves out the energy to get away), in eV", "methods_and_checks": ["Plane-wave PAW DFT in our DFT code, on a neutral, free-standing sheet. r²SCAN+rVV10 (in TaS₂ and NbS₂, rev-vdW-DF2) relaxed the minima and paths, which the learned potential PET-MAD-S 1.6 proposed, and the other functionals are single points at its structures. The barriers are unchecked, as we found no measured one for a metal's passage through a known opening. Against related measurements, mostly on supported sheets or bulk crystals, r²SCAN+rVV10 missed two of our marks. Taking a top under the free atom's energy plus 0.3 eV as passable, it gave 4 of 5 reported outcomes (3 of them inferred with DFT's help), but not the only one that was blocked, Au at bilayer silica. For K on graphene it gave a binding 46% (0.46 eV) stronger, and a height just over 7% lower, than those on graphite, against marks of 25% and 7%. It met our marks on 6 bond lengths in graphene's holes (1.2% off on average; 4 are EXAFS fits of N-doped carbon powders) and on adatoms' sites and magnetism (5 of 6 right, but not Co's site). The search can miss a lower path or minimum. A second one, with other random starts and twice the effort, moved 5 of 58 random cases' barriers by over 0.1 eV: one down by 0.4 eV (53%), and four up by 8 to 14%. Another learned potential led DFT to a barrier over 0.1 eV lower in 2 of 27 (by 4 to 5%), and to such a deeper minimum in 1 of 28 (by 7% of its binding). Cells about twice as large moved 10 barriers by 0.05 eV on average (1.5% of their mean, but 45% of the smallest), and their binding energies by up to 7%, though the cases that depend most on the k-mesh weren't among them. In 4 cases VASP, on the same structures, differed by up to 0.02 eV in the barrier (at most 8%) and up to 0.13 eV in the binding energy (29% of that one)."], "members": [{"member": "graphene", "note": "From above the atom relaxes as far as it does from below, so no barrier was found on the way in. What holds it back is the depth of its minimum. In r²SCAN+rVV10 the opening holds the atom 7.3 eV more tightly than the perfect sheet does, so getting away costs more than passing.", "r²SCAN+rVV10": 0.0}, {"member": "monolayer h-BN", "note": "From above the atom relaxes as far as it does from below, so no barrier was found on the way in. What holds it back is the depth of its minimum. In r²SCAN+rVV10 the opening holds the atom 6.7 eV more tightly than the perfect sheet does, so getting away costs more than passing.", "r²SCAN+rVV10": 0.0}]}, {"quantity": "the atom's binding energy in the deepest minimum that was found at the opening with the sheet's atoms in their places, from the free atom (positive where it binds), in eV", "methods_and_checks": ["Plane-wave PAW DFT in our DFT code, on a neutral, free-standing sheet. r²SCAN+rVV10 (in TaS₂ and NbS₂, rev-vdW-DF2) relaxed the minima and paths, which the learned potential PET-MAD-S 1.6 proposed, and the other functionals are single points at its structures. The barriers are unchecked, as we found no measured one for a metal's passage through a known opening. Against related measurements, mostly on supported sheets or bulk crystals, r²SCAN+rVV10 missed two of our marks. Taking a top under the free atom's energy plus 0.3 eV as passable, it gave 4 of 5 reported outcomes (3 of them inferred with DFT's help), but not the only one that was blocked, Au at bilayer silica. For K on graphene it gave a binding 46% (0.46 eV) stronger, and a height just over 7% lower, than those on graphite, against marks of 25% and 7%. It met our marks on 6 bond lengths in graphene's holes (1.2% off on average; 4 are EXAFS fits of N-doped carbon powders) and on adatoms' sites and magnetism (5 of 6 right, but not Co's site). The search can miss a lower path or minimum. A second one, with other random starts and twice the effort, moved 5 of 58 random cases' barriers by over 0.1 eV: one down by 0.4 eV (53%), and four up by 8 to 14%. Another learned potential led DFT to a barrier over 0.1 eV lower in 2 of 27 (by 4 to 5%), and to such a deeper minimum in 1 of 28 (by 7% of its binding). Cells about twice as large moved 10 barriers by 0.05 eV on average (1.5% of their mean, but 45% of the smallest), and their binding energies by up to 7%, though the cases that depend most on the k-mesh weren't among them. In 4 cases VASP, on the same structures, differed by up to 0.02 eV in the barrier (at most 8%) and up to 0.13 eV in the binding energy (29% of that one)."], "members": [{"member": "graphene", "r²SCAN+rVV10": 8.85, "HSE06+rVV10": 8.88, "rev-vdW-DF2": 9.55, "RPBE": 8.93}, {"member": "monolayer h-BN", "r²SCAN+rVV10": 7.32, "HSE06+rVV10": 7.06, "rev-vdW-DF2": 7.13, "RPBE": 6.7}], "agreement": {"margin": 0.1, "all methods": {"on_each_member's_sign": {"agree": 2, "disagree": 0}, "on_each_pair's_order": {"agree": 1, "disagree": 0}}, "HSE06+rVV10 against r²SCAN+rVV10": {"on_each_member's_sign": {"agree": 2, "disagree": 0}, "on_each_pair's_order": {"agree": 1, "disagree": 0}, "mean_difference": -0.115, "mean_absolute_difference_as_percent_of_the_mean_size": 1.8, "mean_absolute_difference_in_changes_between_members_as_percent_of_their_mean_size": 19.0}, "rev-vdW-DF2 against r²SCAN+rVV10": {"on_each_member's_sign": {"agree": 2, "disagree": 0}, "on_each_pair's_order": {"agree": 1, "disagree": 0}, "mean_difference": 0.255, "mean_absolute_difference_as_percent_of_the_mean_size": 5.5, "mean_absolute_difference_in_changes_between_members_as_percent_of_their_mean_size": 58.2}, "RPBE against r²SCAN+rVV10": {"on_each_member's_sign": {"agree": 2, "disagree": 0}, "on_each_pair's_order": {"agree": 1, "disagree": 0}, "mean_difference": -0.27, "mean_absolute_difference_as_percent_of_the_mean_size": 4.3, "mean_absolute_difference_in_changes_between_members_as_percent_of_their_mean_size": 45.8}}}]}